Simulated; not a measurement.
{"formula": "Bi3InSn2Se8", "space_group": "C2/m", "property": "infrared spectrum", "method": {"name": "r²SCAN+rVV10, from the harmonic vibrations at Γ and the Born charges, with the response to a field in r²SCAN", "program": "dft", "known_error": "In our tests of r²SCAN on 200 measured infrared and Raman lines of 41 crystals, half of the frequencies were within 1.6% and nine in ten within 7%, soft ones worst, but no intensity was compared with a measurement."}, "notes": ["By symmetry, the optical modes are 12Ag + 6Bg, seen in Raman spectra alone; and 7Au + 14Bu, seen in infrared spectra alone.", "Only a few kinds of bond are examined in naming a mode's motion, so it may also stretch others.", "The lines are at their harmonic, transverse frequencies. Stability away from Γ wasn't calculated. Intensities are areas, averaged over directions and for a mole of the formula as it's written. A relative one has the largest as 100, and is null where symmetry forbids the line. Brackets give the direction of the field that is absorbed. Only the main shares of the kinetic energy are given.", "The remaining notes are on the crystal's structure and ground state.", "Without spin–orbit coupling, the gap in r²SCAN+rVV10 of a compound of Pb, Bi or Po can be far wider than the real one, as it is in PbTe and Bi₂Te₃.", "With spin–orbit coupling a gap in r²SCAN+rVV10 is usually too narrow, so it needn't be nearer the real one than the gap without."], "caution": "Some of these results are doubtful; see the notes after them.", "values": {"infrared_active_lines": 21, "strongest_line_cm-1": 83, "its_intensity_km_per_mol": 2009, "total_intensity_km_per_mol": 6851, "highest_polar_longitudinal_frequency_cm-1": 198, "lines": [{"frequency_cm-1": 23, "symmetry": "Au (∥ b)", "relative_intensity": 0, "raman_active": false, "kinetic_energy": "Se 35%, Bi 30%, Sn 25%"}, {"frequency_cm-1": 27, "symmetry": "Bu (⊥ b)", "relative_intensity": 0, "raman_active": false, "kinetic_energy": "Se 37%, Bi 29%, Sn 19%"}, {"frequency_cm-1": 38, "symmetry": "Bg", "relative_intensity": null, "raman_active": true, "kinetic_energy": "Sn 74%, Se 24%"}, {"frequency_cm-1": 44, "symmetry": "Bg", "relative_intensity": null, "raman_active": true, "kinetic_energy": "Bi 82%, Se 16%"}, {"frequency_cm-1": 47, "symmetry": "Bu (⊥ b)", "relative_intensity": 1, "raman_active": false, "kinetic_energy": "Bi 46%, Sn 31%, Se 23%"}, {"frequency_cm-1": 48, "symmetry": "Ag", "relative_intensity": null, "raman_active": true, "kinetic_energy": "Sn 39%, Bi 37%, Se 24%"}, {"frequency_cm-1": 52, "symmetry": "Bu (⊥ b)", "relative_intensity": 9, "raman_active": false, "kinetic_energy": "Se 32%, In 25%, Sn 24%"}, {"frequency_cm-1": 53, "symmetry": "Ag", "relative_intensity": null, "raman_active": true, "kinetic_energy": "Bi 54%, Se 35%"}, {"frequency_cm-1": 58, "symmetry": "Au (∥ b)", "relative_intensity": 0, "raman_active": false, "kinetic_energy": "In 41%, Sn 31%, Se 26%"}, {"frequency_cm-1": 61, "symmetry": "Bu (⊥ b)", "relative_intensity": 23, "raman_active": false, "kinetic_energy": "Bi 57%, Se 29%"}, {"frequency_cm-1": 63, "symmetry": "Au (∥ b)", "relative_intensity": 0, "raman_active": false, "kinetic_energy": "Bi 86%"}, {"frequency_cm-1": 71, "symmetry": "Ag", "relative_intensity": null, "raman_active": true, "kinetic_energy": "Sn 56%, Se 31%"}, {"frequency_cm-1": 79, "symmetry": "Bu (⊥ b)", "relative_intensity": 51, "raman_active": false, "kinetic_energy": "Se 75%"}, {"frequency_cm-1": 83, "symmetry": "Ag", "relative_intensity": null, "raman_active": true, "kinetic_energy": "Bi 36%, Sn 33%, Se 31%"}, {"frequency_cm-1": 83, "symmetry": "Au (∥ b)", "relative_intensity": 100, "raman_active": false, "kinetic_energy": "Se 68%, Bi 32%"}, {"frequency_cm-1": 91, "symmetry": "Bu (⊥ b)", "relative_intensity": 12, "raman_active": false, "kinetic_energy": "Se 67%, Bi 30%"}, {"frequency_cm-1": 99, "symmetry": "Bg", "relative_intensity": null, "raman_active": true, "kinetic_energy": "Se 98%", "motion": "stretches Sn–Se and In–Se"}, {"frequency_cm-1": 102, "symmetry": "Bu (⊥ b)", "relative_intensity": 12, "raman_active": false, "kinetic_energy": "Se 50%, Bi 45%"}, {"frequency_cm-1": 102, "symmetry": "Ag", "relative_intensity": null, "raman_active": true, "kinetic_energy": "Se 78%, Bi 22%"}, {"frequency_cm-1": 105, "symmetry": "Au (∥ b)", "relative_intensity": 41, "raman_active": false, "kinetic_energy": "Se 57%, In 22%, Sn 21%", "motion": "stretches Sn–Se and In–Se"}, {"frequency_cm-1": 119, "symmetry": "Ag", "relative_intensity": null, "raman_active": true, "kinetic_energy": "Se 86%", "motion": "stretches Sn–Se"}, {"frequency_cm-1": 122, "symmetry": "Bu (⊥ b)", "relative_intensity": 14, "raman_active": false, "kinetic_energy": "Se 43%, In 40%", "motion": "stretches In–Se"}, {"frequency_cm-1": 122, "symmetry": "Bg", "relative_intensity": null, "raman_active": true, "kinetic_energy": "Se 86%"}, {"frequency_cm-1": 127, "symmetry": "Bg", "relative_intensity": null, "raman_active": true, "kinetic_energy": "Se 78%, Sn 21%", "motion": "stretches Sn–Se"}, {"frequency_cm-1": 131, "symmetry": "Ag", "relative_intensity": null, "raman_active": true, "kinetic_energy": "Se 95%"}, {"frequency_cm-1": 134, "symmetry": "Au (∥ b)", "relative_intensity": 0, "raman_active": false, "kinetic_energy": "Se 74%, In 18%", "motion": "stretches In–Se and Sn–Se"}, {"frequency_cm-1": 135, "symmetry": "Bu (⊥ b)", "relative_intensity": 12, "raman_active": false, "kinetic_energy": "In 44%, Se 30%"}, {"frequency_cm-1": 137, "symmetry": "Au (∥ b)", "relative_intensity": 2, "raman_active": false, "kinetic_energy": "Se 89%"}, {"frequency_cm-1": 145, "symmetry": "Bu (⊥ b)", "relative_intensity": 39, "raman_active": false, "kinetic_energy": "Se 66%, Bi 27%"}, {"frequency_cm-1": 149, "symmetry": "Bg", "relative_intensity": null, "raman_active": true, "kinetic_energy": "Se 98%"}, {"frequency_cm-1": 155, "symmetry": "Ag", "relative_intensity": null, "raman_active": true, "kinetic_energy": "Se 85%", "motion": "stretches Sn–Se"}, {"frequency_cm-1": 158, "symmetry": "Bu (⊥ b)", "relative_intensity": 9, "raman_active": false, "kinetic_energy": "Se 65%, Sn 22%", "motion": "stretches Sn–Se and In–Se"}, {"frequency_cm-1": 160, "symmetry": "Ag", "relative_intensity": null, "raman_active": true, "kinetic_energy": "Se 92%"}, {"frequency_cm-1": 170, "symmetry": "Ag", "relative_intensity": null, "raman_active": true, "kinetic_energy": "Se 82%"}, {"frequency_cm-1": 171, "symmetry": "Bu (⊥ b)", "relative_intensity": 2, "raman_active": false, "kinetic_energy": "Se 71%, Bi 25%"}, {"frequency_cm-1": 174, "symmetry": "Ag", "relative_intensity": null, "raman_active": true, "kinetic_energy": "Se 74%, Sn 20%", "motion": "stretches Sn–Se"}, {"frequency_cm-1": 179, "symmetry": "Bu (⊥ b)", "relative_intensity": 11, "raman_active": false, "kinetic_energy": "Se 62%, In 20%", "motion": "stretches In–Se"}, {"frequency_cm-1": 184, "symmetry": "Ag", "relative_intensity": null, "raman_active": true, "kinetic_energy": "Se 87%"}, {"frequency_cm-1": 186, "symmetry": "Bu (⊥ b)", "relative_intensity": 3, "raman_active": false, "kinetic_energy": "Se 70%", "motion": "stretches Sn–Se and In–Se"}]}, "structure": {"cell": {"a": 13.636, "b": 4.123, "c": 15.429, "beta": 114.09}, "sites": [["Bi", "2a", 0, 0, 0], ["Bi", "4i", 0.3495, 0, 0.1396], ["In", "2d", 0, 0.5, 0.5], ["Sn", "4i", 0.2819, 0, 0.6428], ["Se", "4i", 0.0028, 0, 0.1918], ["Se", "4i", 0.1184, 0, 0.4648], ["Se", "4i", 0.3354, 0, 0.9365], ["Se", "4i", 0.3397, 0, 0.3209]], "relaxed_in": "r²SCAN+rVV10", "starting_structure": "a calculated one from the Open Quantum Materials Database"}, "ground_state": {"method": "r²SCAN+rVV10", "program": "dft", "energy_above_hull_meV_per_atom": 8, "magnetic_order": "none"}, "notes_on_the_results": {"notes": ["The Born charges, as means over directions and each element's atoms, are 5.74 for Bi, 4.40 for In, 3.38 for Sn and −3.55 for Se. A line's dipole needn't follow from the mean Born charges, since their principal values run from 2.94 to 7.81 for Bi, from 3.02 to 5.38 for In, from 2.49 to 3.85 for Sn and from −6.02 to −1.37 for Se.", "Spin–orbit coupling closes the gap in r²SCAN+rVV10, so these values, which leave it out, may be far off.", "The remaining notes are on the crystal's structure and ground state.", "Spin–orbit coupling takes the ground state's density of states at the Fermi level from 0.00 to 0.03 per eV per atom."]}, "run_times": {"this_property": ["r²SCAN+rVV10 finite-difference Γ-point phonons with their ground state (14 atoms, 135 k-points): 18 s on one H100 GPU.", "r²SCAN DFPT permittivity and Born charges with their ground state (14 atoms, 135 k-points, 270-point k-mesh for the density and further k-points of its own for the field's response): 10 s on one H100 GPU.", "Together these used 28 s of an H100."]}}